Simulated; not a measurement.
{"formula": "Sr2CaMoN4", "space_group": "Pmn2_1", "property": "effective masses", "method": {"name": "r²SCAN without spin–orbit coupling or phonons, as the bare bands' conductivity masses, averaged over each edge's carriers at 300 K", "program": "The DFT code and BoltzTraP2 26.3.1", "known_error": "In our tests against HSE06 with spin–orbit coupling, r²SCAN's mean masses were 8% off for the electrons of 12 semiconductors and 13% off for the holes of nine, which were mostly too light."}, "notes": ["A carrier's mass is the harmonic mean over directions.", "The distance to the next band is the least at one k-point, among the states within 0.1 eV of the edge.", "Coordinates of k are in the reciprocal axes of the conventional cell.", "The remaining notes are on the crystal's structure and ground state.", "The gap in r²SCAN is typically 20 to 30% too narrow, by our tests."], "structure": {"cell": {"a": 7.679, "b": 6.891, "c": 5.567}, "sites": [["Sr", "4b", 0.2437, 0.1753, 0], ["Ca", "2a", 0, 0.3581, 0.4923], ["Mo", "2a", 0, 0.6703, 0.9641], ["N", "2a", 0, 0.411, 0.0662], ["N", "2a", 0, 0.6623, 0.6357], ["N", "4b", 0.2098, 0.8035, 0.0379]], "relaxed_in": "r²SCAN", "starting_structure": "a calculated one from the Alexandria database"}, "values": {"electron_mass_mₑ": 2.2, "electron_masses_by_direction_mₑ": {"along a": 1.5, "along c": 2.7, "along b": 3.2}, "electron_density_of_states_mass_mₑ": 3.5, "effective_density_of_conduction_states_at_300_K_per_cm3": 1.6e+20, "conduction_bottom_at": "near k = (0, 0.3, 0)", "distance_to_the_next_conduction_band_eV": 0.1, "hole_mass_mₑ": 2.0, "hole_masses_by_direction_mₑ": {"along b": 1.3, "along c": 2.1, "along a": 3.5}, "hole_density_of_states_mass_mₑ": 2.0, "effective_density_of_valence_states_at_300_K_per_cm3": 6.9e+19, "valence_top_at": "zone-boundary point k = (0, 0.5, 0)", "distance_to_the_next_valence_band_eV": 0.1}, "ground_state": {"method": "r²SCAN", "program": "dft", "energy_above_hull_meV_per_atom": 67, "magnetic_order": "none"}, "run_times": {"this_property": ["r²SCAN single point with band energies (16 atoms, 36 k-points, bands at 42 k-points): 25 s on 4 vCPUs (AMD EPYC).", "r²SCAN single point with band energies, 4 runs (16 atoms, 36 k-points): from 20 s (bands at 221 k-points) to 31 s (bands at 249 k-points) on 16 vCPUs (AMD EPYC), summing to 1.8 min.", "BoltzTraP2, band interpolation and Boltzmann transport (16 atoms, 7 bands, 488 irreducible k-points): 7 s on 4 vCPUs (AMD EPYC).", "Together these used 31 vCPU-minutes."]}}